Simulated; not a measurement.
{"formula": "SrGeAs2", "space_group": "I-42d", "property": "refractive index and optical absorption", "method": {"name": "r²SCAN+rVV10 by independent particles, moved to HSE06's gap, without excitons, local fields, phonons or spin–orbit coupling", "program": "dft", "known_error": "In our tests on 54 crystals with direct gaps over 1.2 eV, it missed the refractive index measured below the gap by 3% on average, while Abbe numbers were about a quarter too high, and absorption near the edge was often only half the measured."}, "caution": "Some of these results are doubtful; see the notes after them.", "structure": {"cell": {"a": 7.201, "c": 8.122}, "sites": [["Sr", "4a", 0, 0, 0], ["Ge", "4b", 0, 0, 0.5], ["As", "8d", 0.3276, 0.25, 0.125]], "relaxed_in": "r²SCAN+rVV10", "starting_structure": "a calculated one from the Alexandria database"}, "values": {"refractive_index_at_long_wavelengths": 3.28, "electronic_permittivity": 10.8, "refractive_index_at_589_nm": 4.19, "refractive_index_at_589_nm_by_polarisation": {"across c": 4.32, "along c": 3.93}, "birefringence_at_long_wavelengths": 0.303, "birefringence_at_589_nm": 0.388, "abbe_number": null, "onset_of_direct_absorption_at_1_per_μm_eV": 1.45, "onset_above_band_gap_eV": 0.75, "onset_of_direct_absorption_at_10_per_μm_eV": 2.16, "direct_absorption_at_589_nm_per_μm": 6.9, "efficiency_of_an_ideal_solar_cell_0.5_μm_thick_by_direct_absorption_percent": 13.1}, "ground_state": {"method": "r²SCAN+rVV10", "program": "dft", "energy_above_hull_meV_per_atom": 75, "magnetic_order": "none"}, "notes_on_the_results": {"notes": ["Every transition is moved up by 0.18 eV, which makes the least direct gap 1.08 eV, as in HSE06. The band gap in HSE06 is 0.70 eV, and without phonons nothing is absorbed between the two.", "The transition across r²SCAN+rVV10's least direct gap, at Γ, is allowed: its Kane energy 2|p|²/m is 2.19 eV, as a mean over polarisations (0.00 across c and 6.6 along c).", "Direct absorption that is under 1 per μm, but can still matter in a thick piece, begins at the least direct gap of 1.08 eV.", "Some polarisation reaches 1 per μm at 1.12 eV, and at 1.74 eV all of them do, a spread of 0.63 eV. By axis, it is first reached at 1.74 eV across c and 1.12 eV along c.", "Up to 8 eV, the mean ε₂, smoothed by 0.1 eV, has a peak of 17 at 4.1 eV.", "Light of 589 nm lies above the direct gap, so the index there is the real part of a complex one, which we haven't tested and which can change fast with the wavelength. The mean index rises by 0.2485 from 656 to 486 nm, for an Abbe number of 12.9, which doesn't count, since the crystal absorbs at or near those wavelengths.", "Sunlight (AM1.5G) offers 60.7 mA/cm² above the band gap of 0.70 eV, of which a film 500 nm thick on a mirror, with no reflection at its front, absorbs 34.6 by direct transitions. With only the radiative loss of a perfect absorber with that gap, a film's efficiency would be 13.1%. With so indirect a gap a real film also absorbs with a phonon's help, as silicon does, and could be far more efficient.", "The onsets share the error of HSE06's gap. In our tests on 27 semiconductors to which it gave under 1 eV, HSE06 missed the measured gap by 0.2 eV on average.", "The remaining notes are on the crystal's structure and ground state.", "In r²SCAN+rVV10, a gap as narrow as this crystal's is often half the real one, or less."]}, "run_times": {"this_property": ["HSE06 single point with band energies (8 atoms, 4×4×4 k-mesh, bands at 2 k-points): 24 s on 16 vCPUs (AMD EPYC).", "r²SCAN+rVV10 single point with independent-particle optics (8 atoms, 192 k-points, 48-point k-mesh for the optics, 103 bands, k·p interpolation between the k-points): 46 s on 4 vCPUs (AMD EPYC).", "r²SCAN+rVV10 single point with independent-particle optics (8 atoms, 192 k-points, 1 k-point for the optics, 23 empty bands): 28 s on 4 vCPUs (AMD EPYC).", "Together these used 11 vCPU-minutes."]}}